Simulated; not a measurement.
{"series": "ZrO2 with 2n Sc on cation sites and n anion vacancies, in a cell of 32 formula units, as a (001) film at +2% strain", "what_changes": "the number n", "about": "These values are gathered from the members' own records, and the series may have further members that aren't given here. A pair of members is compared in the methods that have both. The methods disagree on it if two put it in opposite orders, each by more than any stated margin, and it's otherwise too close to tell if one is within that margin. Signs are counted likewise. A percentage is null where the mean size is within the margin. Agreement between methods doesn't show that they're right.", "quantities": [{"quantity": "the monoclinic (P2₁/c) phase's energy over that of the polar phase in the film's named orientation, in meV per formula unit"}, {"quantity": "the tetragonal (P4₂/nmc) phase's energy over that of the polar phase in the film's named orientation, in meV per formula unit"}, {"quantity": "the best-oriented polar phase's energy over that of the polar phase in the film's named orientation, in meV per formula unit"}, {"quantity": "the polar phase's gap, in eV", "methods_and_checks": ["DFT, from structures that the learned potential PET-MAD proposed. Each semilocal functional has its own relaxations, and any other method is a single point on those of r²SCAN+rVV10. A film is a bulk cell, strained from its own composition's stress-free polar phase. The gap counts a defect's level. The nearest checks against measurements follow. The HSE06 gap, against a film of Hf0.5Zr0.5O2: 6% too high on 1 value (mark 10%). This met our marks."], "agreement": {"margin": 0.03, "all methods": {"on_each_pair's_order": {"agree": 3, "disagree": 0}}, "r²SCAN against r²SCAN+rVV10": {"on_each_pair's_order": {"agree": 3, "disagree": 0}, "mean_difference": 0.0567, "mean_absolute_difference_as_percent_of_the_mean_size": 1.4}, "PBEsol against r²SCAN+rVV10": {"on_each_pair's_order": {"agree": 3, "disagree": 0}, "mean_difference": -0.447, "mean_absolute_difference_as_percent_of_the_mean_size": 11.0}, "LDA against r²SCAN+rVV10": {"on_each_pair's_order": {"agree": 3, "disagree": 0}, "mean_difference": -0.477, "mean_absolute_difference_as_percent_of_the_mean_size": 11.7}}}, {"quantity": "the barrier to uniform reversal by the tetragonal structure, in meV per formula unit"}, {"quantity": "the barrier to uniform reversal across the cation planes, in meV per formula unit"}, {"quantity": "the barrier on the lowest free path found, in meV per formula unit"}, {"quantity": "the polarisation that reverses by the tetragonal structure, in μC/cm²", "methods_and_checks": ["DFT, from structures that the learned potential PET-MAD proposed. Each semilocal functional has its own relaxations, and any other method is a single point on those of r²SCAN+rVV10. A film is a bulk cell, strained from its own composition's stress-free polar phase. The nearest checks against measurements follow, for r²SCAN+rVV10. The polarisation by the tetragonal route, against spontaneous ones inferred from Y-doped HfO2 films: 12% off on 3 values (mark 20%). This met our marks. That polarisation, against √3 times the remanent one of (111) HfO2 films with Ce, Y or Zr: 2.1 times as large on 5 values (mark 20%); the changes are 46% off; 2 of 2 go the right way. This missed our marks. A remanent value counts only the part of a film that is polar and switches."]}, {"quantity": "the polarisation that reverses across the cation planes, in μC/cm²", "methods_and_checks": ["DFT, from structures that the learned potential PET-MAD proposed. Each semilocal functional has its own relaxations, and any other method is a single point on those of r²SCAN+rVV10. A film is a bulk cell, strained from its own composition's stress-free polar phase. The nearest checks against measurements follow, for r²SCAN+rVV10. The polarisation by the tetragonal route, against spontaneous ones inferred from Y-doped HfO2 films: 12% off on 3 values (mark 20%). This met our marks. That polarisation, against √3 times the remanent one of (111) HfO2 films with Ce, Y or Zr: 2.1 times as large on 5 values (mark 20%); the changes are 46% off; 2 of 2 go the right way. This missed our marks. A remanent value counts only the part of a film that is polar and switches."]}]}